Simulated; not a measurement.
{"formula": "AuAsSe", "space_group": "P2_1/c", "property": "electric field gradients and quadrupole couplings", "method": {"name": "r²SCAN+rVV10", "program": "dft", "known_error": "These runs use's own PAW data, which differ from the ground state's."}, "notes": ["The gradients are for atoms at rest. Vzz is the tensor's principal value of largest size. A coupling is the size of eQVzz/h, for the isotope's tabulated quadrupole moment Q (Stone, IAEA, INDC(NDS)-0833, 2021).", "Spin–orbit coupling is left out, which can move the gradients at and beside Au. In our tests it moved some heavy elements' by next to nothing, and Bi's in Bi₂Se₃ by over half.", "The remaining notes are on the crystal's structure and ground state.", "The crystal lies 21 meV per atom above another structure of this formula, one from our own calculations in space group Pbca."], "caution": "Some of these results are doubtful; see the notes after them.", "values": {"sites": {"Au": {"Vzz_1e21_V_per_m2": 28.7, "asymmetry": 0.2, "Vzz_axis": "at 90° to its shortest bond (to As)", "isotope": "197Au", "quadrupole_coupling_size_MHz": 380, "highest_NQR_line_MHz": 191}, "As": {"Vzz_1e21_V_per_m2": 17.3, "asymmetry": 0.6, "isotope": "75As", "quadrupole_coupling_size_MHz": 130, "highest_NQR_line_MHz": 68.7}, "Se": {"Vzz_1e21_V_per_m2": -18.7, "asymmetry": 0.86}}}, "structure": {"cell": {"a": 5.953, "b": 5.761, "c": 8.699, "beta": 109.8}, "sites": [["Au", "4e", 0.241, 0.0111, 0.2474], ["As", "4e", 0.1863, 0.0969, 0.8501], ["Se", "4e", 0.312, 0.608, 0.1516]], "relaxed_in": "r²SCAN+rVV10", "starting_structure": "a calculated one from the Alexandria database"}, "ground_state": {"method": "r²SCAN+rVV10", "program": "dft", "energy_above_hull_meV_per_atom": 21, "magnetic_order": "none"}, "notes_on_the_results": {"notes": ["By Löwdin's projections in the DFT code, Au's d orbitals hold 9.50 electrons, and dxy + dx²−y² − (dxz + dyz)/2 − dz² is −0.31, with z along the axis of Vzz. These counts move charge from anions to cations, so they compare only between sites with like neighbours, and to about 0.03 electron. A positive imbalance makes Vzz more positive, but uneven p orbitals, which aren't counted, often outweigh it.", "The gradient at Au is less sure than the known error says. Those of linear gold(I) were 11 to 38% too small, and those of square-planar gold(III) up to 1.9 mm/s off, most of all where the measured one is near zero.", "Where the asymmetry is near 1, Vzz's sign and axis say little.", "The remaining notes are on the crystal's structure and ground state.", "At its size, the gap in r²SCAN+rVV10 is typically 20 to 40% too narrow, by our tests, and can be under half the real one."]}, "run_times": {"this_property": ["r²SCAN+rVV10 single point with electric field gradients (12 atoms, 150 k-points): 66 s on 4 vCPUs (Intel Xeon).", "r²SCAN+rVV10 single point (12 atoms, 150 k-points): 14 s on 16 vCPUs (AMD EPYC).", "Together these used 8.1 vCPU-minutes."]}}